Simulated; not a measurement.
{"material": "amorphous As₁₇Se₅₅Te₂₈", "family": "infrared chalcogenide glasses", "design": {"base": "Se", "second": "Te", "second_percent": 28, "third": "As", "third_percent": 17, "fourth": null, "fourth_percent": 0}, "nominal_atomic_percent": {"As": 17.0, "Se": 55.0, "Te": 28.0}, "method": "One cell of this glass. A learned potential (a NEP) made a melt of about 100 atoms at 1400 K. The DFT code then cooled it on r²SCAN+rVV10's own forces, from 1200 to 300 K at 14 K/ps under 0.3 GPa, at Γ, with large-core PAW datasets, a cutoff of 300 eV, a smearing of 0.15 eV, steps of 10 fs and a loose convergence of the electrons. It then relaxed the atoms and the volume at 0 K, with its usual datasets. One cell's values scatter about the glass's. The load was chosen to bring six trial glasses near their measured densities when a learned potential cooled them. So fast a quench leaves more disorder than a real glass has, and the composition may really crystallise or unmix. The DFT code calculated the cells in r²SCAN+rVV10 at Γ, without spin. A cell counts as relaxed if no force is over 0.15 eV/Å. A learned potential proposes how the ions follow a strain or a field, and directions in which it slides are pinned. That can leave one cell's modulus a fifth too high. The moduli are Voigt's averages, an upper bound. Neighbours are counted within 0.4 Å of the sum of their covalent radii but not across four-membered rings, and their means are over the atoms. The mean bond length averages each kind of bond's median. The formation energy is from the elements' crystals, in the same build and at the same cutoff but on their own k-meshes, with no correction. The electrons' responses are plain r²SCAN's. ε∞ and the Born charges are by perturbation theory, on a shifted 2×2×2 mesh. The spectrum is the DFT code's, of independent electrons on a 2×2×2 mesh, with the empty bands raised by HSE06's shift. Tauc's line is fitted where α is 100,000 to 400,000 per cm. The index is at 1550 nm, from that spectrum alone. The index leaves out the defects' absorption, below the Tauc gap or under 0.25 eV in r²SCAN. From that cut up to the foot of the range of Tauc's fit, or to 0.2 eV above the cut if that is higher, ε₂ is capped by a curve of Tauc's form, (1 − cut/E)², which is scaled to meet the spectrum there, so that ε₂ falls to zero with no step. That shape is a choice. The cut, and the share of ε₂ that the cap keeps, are the whole glass's. A nearly gapless cell's index can be a fifth from the others'. In plain r²SCAN this cell's gap is 1.05 eV at Γ, but 0.92 eV on the spectrum's mesh, so a gap at Γ overstates its band gap.", "check_against_measurements": "None of these values has been checked against measurements.", "atoms_in_the_cell": {"As": 18, "Se": 57, "Te": 29}, "density_g_per_cm3": 4.789, "youngs_modulus_gpa": null, "mean_coordination": 2.231, "mean_bond_length_angstrom": 2.511, "formation_energy_ev_per_atom": 0.043, "static_dielectric_constant": 15.878, "refractive_index": 3.208, "tauc_gap_ev": null, "bulk_modulus_gpa": null, "shear_modulus_gpa": null, "electronic_dielectric_constant": 10.218, "hse06_gap_between_levels_at_gamma_ev": 1.432, "failures": [], "structure_relaxed_by_dft": {"cubic_cell_side_angstrom": 14.905, "positions_angstrom": {"As": [[7.146, 1.813, 8.265], [13.353, 4.991, 1.845], [5.518, 2.801, 2.653], [8.658, 8.596, 7.398], [7.926, 10.966, 4.721], [3.216, 14.395, 5.185], [0.865, 13.807, 2.103], [2.969, 8.605, 12.503], [8.727, 3.228, 1.438], [5.519, 7.923, 4.136], [7.154, 0.149, 4.828], [10.168, 11.974, 10.098], [2.157, 10.217, 10.764], [2.138, 13.764, 10.152], [1.064, 1.972, 8.428], [10.852, 4.369, 4.177], [12.803, 4.289, 9.555], [8.766, 1.782, 11.623]], "Se": [[14.837, 9.916, 8.171], [6.404, 14.413, 7.961], [4.67, 8.231, 1.868], [12.182, 9.776, 5.815], [9.026, 8.408, 9.767], [3.108, 7.586, 6.458], [9.769, 12.594, 7.81], [9.353, 1.614, 9.258], [4.979, 11.583, 0.027], [11.689, 3.212, 6.181], [0.381, 6.97, 14.193], [9.358, 14.156, 4.594], [12.572, 6.017, 3.875], [10.037, 8.4, 0.695], [9.951, 5.092, 0.503], [9.705, 14.582, 12.477], [0.5, 0.537, 13.335], [2.614, 1.832, 0.958], [13.916, 5.623, 7.909], [7.798, 8.653, 3.787], [3.974, 9.816, 9.249], [7.147, 4.774, 10.945], [7.29, 4.486, 2.933], [10.443, 7.084, 6.694], [14.532, 11.702, 1.932], [13.372, 11.845, 10.04], [11.097, 14.768, 1.028], [11.017, 9.67, 9.92], [5.822, 11.792, 4.081], [7.086, 2.944, 14.53], [2.305, 3.784, 7.445], [3.809, 13.373, 11.829], [3.893, 0.06, 0.305], [14.022, 11.261, 5.539], [0.53, 8.592, 10.031], [0.555, 10.34, 0.276], [14.567, 2.752, 10.317], [3.058, 5.521, 8.97], [9.164, 5.772, 5.146], [8.503, 11.181, 13.588], [2.73, 12.934, 3.345], [0.624, 9.919, 4.334], [0.71, 4.266, 2.298], [7.753, 11.36, 10.064], [10.57, 3.388, 11.842], [11.93, 13.136, 7.018], [11.32, 11.739, 2.525], [2.727, 3.442, 14.092], [13.943, 3.819, 6.379], [2.381, 1.66, 4.529], [12.96, 5.956, 11.29], [1.495, 13.588, 6.716], [6.838, 0.786, 2.499], [2.802, 1.161, 9.899], [5.524, 3.062, 10.926], [13.561, 7.181, 0.91], [2.355, 8.05, 2.413]], "Te": [[14.471, 11.144, 12.842], [12.675, 1.39, 2.28], [11.816, 11.364, 13.511], [0.68, 8.157, 6.288], [11.41, 3.34, 14.211], [8.819, 12.385, 2.661], [4.514, 9.923, 5.525], [1.878, 5.956, 3.821], [0.046, 4.981, 12.688], [12.109, 14.807, 13.4], [6.676, 13.65, 10.41], [6.377, 5.346, 14.137], [5.271, 9.657, 13.066], [4.673, 2.737, 5.168], [6.853, 13.119, 14.046], [7.924, 9.878, 0.903], [3.35, 12.508, 8.17], [12.656, 0.399, 8.012], [11.471, 9.364, 3.382], [6.58, 6.961, 7.574], [8.087, 2.406, 5.84], [10.747, 8.816, 13.15], [3.891, 5.41, 0.378], [8.099, 4.87, 8.577], [14.088, 14.645, 3.951], [13.64, 14.309, 10.492], [3.306, 4.328, 11.182], [2.006, 13.604, 13.816], [4.663, 7.644, 10.727]]}}, "notes_on_the_results": {"why_null": "Values of tauc_gap_ev that aren't known to be sound are left out. Values of youngs_modulus_gpa, bulk_modulus_gpa and shear_modulus_gpa that aren't known to be sound are left out."}, "run_times": ["melt and quench on a learned NEP in LAMMPS, and an anneal on PET-MAD-S 1.6, of which only 4 hot melts are used here, 6 runs (96 to 104 atoms): 1,053 to 1,174 s each on 4 vCPUs (AMD EPYC).", "r²SCAN+rVV10 dynamics in the DFT code, for one of a quench's four stages, 16 runs (96 to 104 atoms): 176 to 301 s each on one H100.", "r²SCAN+rVV10 relaxation, 4 runs (96 to 104 atoms): 573 to 909 s each on 8 vCPUs (Intel Xeon).", "r²SCAN optical spectrum and HSE06 levels in the DFT code, 4 runs (96 to 104 atoms): 170 to 584 s each on 16 vCPUs (AMD EPYC, Intel Xeon).", "r²SCAN+rVV10 elastic constants in the DFT code, with the ions' moves proposed by the learned potential PET-MAD-S 1.6, 4 runs (96 to 104 atoms): 195 to 774 s each on 16 vCPUs (AMD EPYC, Intel Xeon).", "r²SCAN response to a field in the DFT code, 4 runs (96 to 104 atoms): 20 to 23 s each on one H100.", "r²SCAN+rVV10 force constants in the DFT code, along moves proposed by the learned potential PET-MAD-S 1.6, 4 runs (96 to 104 atoms): 198 to 248 s each on 16 vCPUs (AMD EPYC, Intel Xeon)."]}